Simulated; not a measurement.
{"formula": "NaErS2", "space_group": "R-3m", "property": "point defect", "of": {"defect": "interstitial Er"}, "method": {"name": "HSE06 supercell at one k-point, with the atoms held where r²SCAN left them after a search in PBEsol, and corrected for its size, with the 4f electrons of Er held in the core, as many as Er³⁺ has", "program": "VASP 6.6.1, with our DFT code for the band gap and the permittivities, and pydefect 0.10.1 for the correction", "known_error": "This sort of defect wasn't checked systematically, but donors' levels deeper than 0.1 eV were 0.3 eV from measured ones on average, and anion vacancies' 0.5 eV; any level at which the 4f shell of Er gains or loses an electron is missing, and so is any charge that needs one."}, "notes": ["Charges from +3 to +1 were calculated, in a supercell of 48 atoms whose images lie 10.5 Å apart. There, at one mean-value k-point, away from Γ, VASP relaxed nine defect structures with PBEsol, and then, with r²SCAN, the best at each charge that the defect held. A relaxation stops, often at its first step in the second functional, once it is predicted to gain under 4 meV more in the first or 8 meV in the second, and that gain is counted. One that runs out of steps may have up to 50 meV left. The size correction (after Kumagai and Oba) uses a static permittivity of 8.4 to 14.3 by axis.", "Each charge's spin was chosen at a k-point that splits degenerate levels, and in PBEsol unless another came close there, so a higher one may be the true one. Only its likeliest places were calculated, so a lower one may have been missed. Only the nearest neighbours are listed, so longer bonds may be left out.", "The remaining notes are on the crystal's structure and ground state.", "Er is calculated as trivalent, with its 4f electrons held in the core, so their moment and levels are left out. Its PAW file is pslibrary's, regenerated with an added f projector that was set by agreement with VASP.", "The gap in r²SCAN is usually too narrow, but the 4f levels that are left out, above all Pr's and Tb's, can really lie inside a wide gap, and make the real one narrower still."], "caution": "Some of these results are doubtful; see the notes after them.", "values": {"host_band_gap_eV": 3.25, "stable_charges": [3, 2, 1, 0], "further_charges_may_be_stable": true, "transition_levels": [{"charges": "+3/+2", "above_valence_band_eV": 2.25, "below_conduction_band_eV": 1.0}, {"charges": "+2/+1", "above_valence_band_eV": 2.8, "below_conduction_band_eV": 0.46}, {"charges": "+1/0", "above_valence_band_eV": null, "below_conduction_band_eV": null}]}, "structure": {"cell": {"a": 3.931, "c": 19.821}, "sites": [["Na", "3a", 0, 0, 0], ["Er", "3b", 0, 0, 0.5], ["S", "6c", 0, 0, 0.2421]], "relaxed_in": "r²SCAN", "starting_structure": "a measured one from the Crystallography Open Database"}, "ground_state": {"method": "r²SCAN", "program": "our DFT code", "energy_above_hull_meV_per_atom": 0, "magnetic_order_without_4f_moments": "none"}, "notes_on_the_results": {"notes": ["VASP then ran HSE06 on three of the defect's structures and on the perfect cell, with the atoms held. Those are the states that were stable in r²SCAN or might become so, and the hybrid hasn't tested any other charge. The valence-band top is the perfect cell's highest level, moved by r²SCAN's step from its k-point to the true top, and the gap of 3.3 eV is HSE06's by our DFT code. The 4f electrons of Er are held in the core, so any band edge, level or trapping that they would bring is left out.", "As the Fermi level rises through the gap, the defect's charge goes from +3 to +2, then +1, then 0. (+3/+2) lies 2.25 eV above the valence-band top and 1.00 eV below the conduction-band bottom. (+2/+1) lies 2.80 eV above the valence-band top and 0.46 eV below the conduction-band bottom. (+1/0) isn't settled: at a charge of 0, its electron might trap itself in so polar a crystal, and no distortion that would trap it was calculated. It isn't known whether the defect can turn negative.", "Counting from the valence-band top, the study from r²SCAN's energies, in the same gap, has (+3/+2) at 2.25 eV; (+2/+1) at 3.07 eV; (+1/0) not settled.", "At a charge of +3, it has 4 S at 2.52 Å and 1 Na at 3.06 Å, and 3 Na atoms have moved 0.7 to 0.8 Å away from it. At a charge of +2, with one unpaired electron and 75% of the atoms' spin on two Er, it has 4 S at 2.52 to 2.56 Å and 3 Na at 3.07 Å, and 3 Na atoms have moved 0.7 Å away from it. At a charge of +1, it has 4 S at 2.49 to 2.57 Å and 1 Na at 3.03 Å, and 3 Na atoms have moved 0.7 to 0.8 Å away from it.", "At a charge of +1 a carrier has a wide orbital, which in so small a cell gains up to 0.12 eV too much by exchange with itself, so it may be bound that much less.", "HSE06 often makes so wide a gap too narrow, by a few tenths of an eV or, in the widest, by over 2 eV, so levels may lie further from one edge or both than is given, and one just inside the true gap may be missed.", "The remaining notes are on the crystal's structure and ground state.", "Learned potentials relaxed some other structures of this formula and put them higher, and DFT didn't calculate them, so one may still be lower."]}, "run_times": {"this_property": ["Our DFT code, r²SCAN single point (4 atoms, 108 k-points): 6 s on 4 vCPUs (Intel Xeon).", "Our DFT code, HSE06 single point with band energies (4 atoms, 108 k-points, bands at 1 k-point): 15 s on 16 vCPUs (Intel Xeon).", "Our DFT code, r²SCAN single point with band energies (4 atoms, 256 k-points, bands at 4 k-points): 7 s on 4 vCPUs (Intel Xeon).", "Our DFT code, r²SCAN DFPT Γ-point phonons, permittivity and Born charges with their ground state (4 atoms, 108 k-points, 256-point k-mesh for the field's response in a reduced basis, 400-point k-mesh for the sum of the electric susceptibility): 86 s on 4 vCPUs (AMD EPYC).", "pydefect, finite-size charge corrections, 15 runs: 2 to 3 s each on 4 vCPUs, summing to 36 s.", "Its runs, timed or not, include those on the perfect crystal, and the semilocal search for the defect's structures."]}}